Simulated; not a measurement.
{"formula": "Cu2AgAu8", "space_group": "Cmmm", "property": "electric field gradients and quadrupole couplings", "method": {"name": "r²SCAN", "program": "dft", "known_error": "These runs use's own PAW data, which differ from the ground state's."}, "notes": ["The gradients are for atoms at rest. Vzz is the tensor's principal value of largest size. A coupling is the size of eQVzz/h, for the isotope's tabulated quadrupole moment Q (Stone, IAEA, INDC(NDS)-0833, 2021). A site's number counts its element's sites in the structure's order.", "Spin–orbit coupling is left out, which can move the gradients at and beside Au. In our tests it moved some heavy elements' by next to nothing, and Bi's in Bi₂Se₃ by over half."], "caution": "Some of these results are doubtful; see the notes after them.", "structure": {"cell": {"a": 8.264, "b": 10.964, "c": 4.149}, "sites": [["Cu", "4i", 0, 0.1115, 0], ["Ag", "2c", 0.5, 0, 0.5], ["Au", "4h", 0.1649, 0, 0.5], ["Au", "4j", 0, 0.2453, 0.5], ["Au", "8p", 0.1763, 0.3648, 0]], "relaxed_in": "r²SCAN", "starting_structure": "a calculated one from the Alexandria database"}, "values": {"sites": {"Cu": {"Vzz_1e21_V_per_m2": -0.87, "asymmetry": 0.38, "isotope": "63Cu", "quadrupole_coupling_size_MHz": 4.64, "highest_NQR_line_MHz": 2.38}, "Ag": {"Vzz_1e21_V_per_m2": 1.37, "asymmetry": 0.84}, "Au1": {"Vzz_1e21_V_per_m2": 10.1, "asymmetry": 0.19, "Vzz_axis": "along b", "isotope": "197Au", "quadrupole_coupling_size_MHz": 133, "highest_NQR_line_MHz": 67.0}, "Au2": {"Vzz_1e21_V_per_m2": 13.8, "asymmetry": 0.36, "Vzz_axis": "along a", "isotope": "197Au", "quadrupole_coupling_size_MHz": 182, "highest_NQR_line_MHz": 92.9}, "Au3": {"Vzz_1e21_V_per_m2": -6.88, "asymmetry": 0.33, "Vzz_axis": "at 42° to its shortest bond (to Cu)", "isotope": "197Au", "quadrupole_coupling_size_MHz": 91.0, "highest_NQR_line_MHz": 46.4}}}, "ground_state": {"method": "r²SCAN", "program": "dft", "energy_above_hull_meV_per_atom": 65, "magnetic_order": "none"}, "notes_on_the_results": {"notes": ["By Löwdin's projections in the DFT code, Au1's d orbitals hold 9.77 electrons, and dxy + dx²−y² − (dxz + dyz)/2 − dz² is −0.02, with z along the axis of Vzz; Au2's d orbitals hold 9.79 electrons, and dxy + dx²−y² − (dxz + dyz)/2 − dz² is −0.05, with z along the axis of Vzz; Au3's d orbitals hold 9.78 electrons, and dxy + dx²−y² − (dxz + dyz)/2 − dz² is +0.02, with z along the axis of Vzz. These counts move charge from anions to cations, so they compare only between sites with like neighbours, and to about 0.03 electron. A positive imbalance makes Vzz more positive, but uneven p orbitals, which aren't counted, often outweigh it.", "The gradient at Au1, Au2 and Au3 is less sure than the known error says. Those of linear gold(I) were 11 to 38% too small, and those of square-planar gold(III) up to 1.9 mm/s off, most of all where the measured one is near zero.", "At Cu and Ag, a coarser mesh of k-points may change the gradient by up to a quarter, or by 0.04 × 10²¹ V/m² where it is small.", "Where the asymmetry is near 1, Vzz's sign and axis say little."]}, "run_times": {"this_property": ["r²SCAN single point with electric field gradients (11 atoms, 960 k-points): 47 s on 4 vCPUs (Intel Xeon).", "r²SCAN single point with electric field gradients on a coarser k-mesh as a check (11 atoms, 432 k-points): 26 s on 4 vCPUs (Intel Xeon).", "r²SCAN single point (11 atoms, 432 k-points): 92 s on 4 vCPUs (Intel Xeon).", "Together these used 11 vCPU-minutes."]}}